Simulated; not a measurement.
{"formula": "VCo3", "space_group": "P6_3/mmc", "property": "electric field gradients and quadrupole couplings", "method": {"name": "r²SCAN", "program": "dft", "known_error": "In our tests on 74 crystals, none a known magnet or with a U, 83 quadrupole couplings lay typically 10% from the measured ones, but small ones can be far off, and in four salts with nearly degenerate d orbitals Fe's Mössbauer splittings were mostly 1.6 to 3 times too large."}, "notes": ["The gradients are for atoms at rest. Vzz is the tensor's principal value of largest size. A coupling is the size of eQVzz/h, for the isotope's tabulated quadrupole moment Q (Stone, IAEA, INDC(NDS)-0833, 2021). A site's number counts its element's sites in the structure's order.", "The gradients are those of the magnetic state, whose order, uneven filling of the orbitals or slight distortion can give a site a gradient or an asymmetry that the structure's symmetry forbids. Where it makes a site's atoms differ, the largest is given. An NQR line leaves out the hyperfine field of that order, which would split it.", "The remaining notes are on the crystal's structure and ground state.", "r²SCAN puts the magnetic metals Cr, Fe and Co too low in energy beside many of their compounds, so one that has been made can seem unstable, most of all where that element is among its competing phases.", "r²SCAN can give a metal moments that are too large, or that the real one lacks, and can choose the wrong order."], "caution": "Some of these results are doubtful; see the notes after them.", "structure": {"cell": {"a": 4.978, "c": 12.136}, "sites": [["V", "2b", 0, 0, 0.25], ["V", "4f", "1/3", "2/3", 0.089], ["Co", "6h", 0.5042, 0.0084, 0.25], ["Co", "12k", 0.1664, 0.3328, 0.5827]], "relaxed_in": "r²SCAN", "starting_structure": "a calculated one from the Materials Project"}, "values": {"sites": {"V1": {"Vzz_1e21_V_per_m2": 0.01}, "V2": {"Vzz_1e21_V_per_m2": -0.43, "asymmetry": 0.0, "Vzz_axis": "along c", "isotope": "51V", "quadrupole_coupling_size_MHz": 0.544, "highest_NQR_line_MHz": 0.117}, "Co1": {"Vzz_1e21_V_per_m2": 1.05, "asymmetry": 0.08, "isotope": "59Co", "quadrupole_coupling_size_MHz": 10.6, "highest_NQR_line_MHz": 2.28}, "Co2": {"Vzz_1e21_V_per_m2": -1.75, "asymmetry": 0.24, "isotope": "59Co", "quadrupole_coupling_size_MHz": 17.8, "highest_NQR_line_MHz": 3.79}}}, "ground_state": {"method": "r²SCAN", "program": "dft", "energy_above_hull_meV_per_atom": 35, "magnetic_order": "ferrimagnetic"}, "notes_on_the_results": {"notes": ["By Löwdin's projections, V1's d orbitals hold 3.95 electrons, and dxy + dx²−y² − (dxz + dyz)/2 − dz² is 0.00, with z along the axis of Vzz; V2's d orbitals hold 3.96 electrons, and dxy + dx²−y² − (dxz + dyz)/2 − dz² is −0.02, with z along the axis of Vzz. These counts move charge from anions to cations, so they compare only between sites with like neighbours, and to about 0.03 electron. A positive imbalance makes Vzz more positive, but uneven p orbitals, which aren't counted, often outweigh it.", "At Co1 and Co2, a coarser mesh of k-points may change the gradient by up to a quarter, or by 0.04 × 10²¹ V/m² where it is small.", "At V1 the asymmetry comes out as 0.00, with Vzz along c, and 51V's coupling and highest NQR line as 0.011 and 0.002 MHz. Only Vzz is given as a value, and it shows only that the gradient is near zero, since in a metal so small a one may be mostly the k-mesh's noise."]}, "run_times": {"this_property": ["r²SCAN single point with electric field gradients, 2 runs (24 atoms, spin-polarised): 52 s (400 k-points) and 1.9 min (1,014 k-points) on 16 vCPUs (AMD EPYC).", "r²SCAN single point (24 atoms, 400 k-points, spin-polarised): 81 s on 16 vCPUs (AMD EPYC).", "Together these used 66 vCPU-minutes."]}}